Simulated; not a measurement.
{"formula": "LaIrPdSn2", "space_group": "P4/nmm", "property": "optical response and colour of a metal", "method": {"name": "r²SCAN", "program": "dft", "known_error": "In our tests on 21 metals, its reflectance near 633 nm missed the measured one by 4 percentage points in the median, but by 19 to 28 in copper, TiN and AuAl₂, and in an earlier test by 38 in VN."}, "notes": ["The spectrum is that of independent particles, without local fields or spin–orbit coupling. The free electrons' damping isn't calculated, but taken as 0.1 eV. The transitions between bands are smeared by 0.1 eV, and their lifetimes, which would smooth peaks and dips, are left out.", "A reflectance is a flat surface's at normal incidence, and the colour is that of its mirror reflection in daylight. They and ε are means over polarisations. The film is free-standing and has that mean ε, and the sunlight is AM1.5G. The sphere is far smaller than the wavelength, and a value for a range is a mean over photon energy.", "r²SCAN misplaces the f levels of La, so the transitions from or to them are unreliable.", "The lowest plasmon is taken as the first energy at which ε₁ rises through zero with an ε₂ under 2, or under 5 if that zero is sharp. The strongest peak of energy loss can lie far higher. Over 8 eV ε₁ often grazes zero, so the plasmon can be many eV wide, and another zero could have counted. Its energy hasn't been tested against measurement."], "values": {"unscreened_plasma_energy_of_free_electrons_eV": 4.29, "least_unscreened_plasma_energy_over_polarisations_eV": 2.69, "polarisation_of_plasmon_and_onset": "across c", "lowest_plasmon_eV": 13.3, "interband_onset_eV": null, "reflectance_percent": {"450 nm": 40, "550 nm": 43, "633 nm": 49, "650 nm": 52}, "permittivity_at_633_nm": {"ε1": -3.0, "ε2": 9.7}, "interband_ε2": {"0.5 eV": 59, "0.75 eV": 55, "1 eV": 41, "1.25 eV": 21, "1.5 eV": 14, "2 eV": 9.4, "3 eV": 8.3, "5 eV": 7.4}, "plasmonic_quality_−ε1/ε2_at_633_nm": 0.31, "colour_CIELAB": {"L*": 72, "a*": 3, "b*": 5, "C*": 6}, "sunlight_absorbed_by_an_opaque_piece_percent": 42, "daylight_through_a_10_nm_film_percent": 41, "width_of_hyperbolic_range_eV": 0.0, "absorption_of_a_small_sphere_in_water_um2_per_um3": {"400 to 700 nm": 23, "700 to 1350 nm": 7.0}, "mean_interband_ε2_from_800_to_2500_nm": 37}, "structure": {"origin_choice": 2, "cell": {"a": 4.613, "c": 10.542}, "sites": [["La", "2c", 0.25, 0.25, 0.2527], ["Ir", "2c", 0.25, 0.25, 0.6282], ["Pd", "2a", 0.75, 0.25, 0], ["Sn", "2b", 0.75, 0.25, 0.5], ["Sn", "2c", 0.25, 0.25, 0.8726]], "relaxed_in": "r²SCAN", "starting_structure": "a calculated one from the Open Quantum Materials Database"}, "ground_state": {"method": "r²SCAN", "program": "dft", "energy_above_hull_meV_per_atom": 0, "magnetic_order": "none"}, "notes_on_the_results": {"notes": ["The free electrons' plasma energy is 4.29 eV (4.9 across c and 2.7 along c). The plasmon is given for light polarised across c, where the crystal conducts best. That polarisation's ε₁ first rises through zero at 2.09 eV, but with an ε₂ of 9.6 that is too damped to count as a plasmon. The lowest zero that is sharp, or has little loss, is the plasmon at 13.30 eV.", "For light polarised across c, the ε₂ of the transitions between bands is already over 1 at 0.3 eV, the lowest energy that is looked at, so no onset is given. A clear window, in which it stays under 1 just above the plasmon, is looked for only where the plasmon lies under 5 eV.", "At 633 nm, by axis, ε is −1.7 + 9.3i across c and −5.7 + 10i along c. Depending on the polarisation, it reflects 45% across c and 57% along c, a contrast of 12 points.", "The absorption of a small sphere of it in water has no strong, clear peak between 0.5 and 5 eV, but rises to 57 μm² per μm³ by 5 eV. The sphere's plasmon needs ε₁ near −3.5 and a small ε₂.", "From 4.42 eV to 5.22 eV, ε₁ is negative for one polarisation and positive for another, and that is the widest of several such stretches. But to count as hyperbolic it has to be larger in size than ε₂ in both, and no such range is 0.05 eV wide. Within that stretch it comes nearest at 4.72 eV, where ε is 1.3 + 7.9i across c and −1.0 + 8.1i along c."]}, "run_times": {"this_property": ["r²SCAN single point with independent-particle optics (10 atoms, 256 k-points, 128-point k-mesh for the optics, 186 bands, k·p interpolation between the k-points): 2.4 min on 4 vCPUs (AMD EPYC)."]}}